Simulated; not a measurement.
{"formula": "Rb11O5I", "space_group": "C2/m", "property": "Bader charges", "method": {"name": "r²SCAN+rVV10, with Bader's analysis of the density", "program": "our DFT code", "known_error": "In our tests on over 100 crystals, our DFT code's and VASP's mean charges of an element differed by 0.01 e in the median, and by about 0.3 e at most, in perchlorates, where our DFT code's match a calculation with all the electrons."}, "notes": ["Sites are numbered by element in the order of the structure's list, and are given only where an element's atoms differ by 0.05 e or more.", "A Bader charge is not an oxidation state: in a salt it's usually smaller, and in an alloy it also counts how the atoms share the space.", "Our own script averages the atoms' charges, and gives any maximum of the density on a bond between two like atoms of a non-metal or metalloid to those atoms.", "The values leave out spin–orbit coupling."], "caution": "The crystal's structure or ground state is in some doubt; see the notes after the results.", "values": {"mean_charges_e": {"Rb": 0.75, "O": -1.48, "I": -0.81}, "charges_of_unlike_sites_e": {"Rb1": 0.79, "Rb2": 0.73, "Rb3": 0.75, "Rb4": 0.74}, "mean_basin_volumes_Å3": {"Rb": 29.0, "O": 22.2, "I": 54.5}}, "structure": {"cell": {"a": 11.057, "b": 12.925, "c": 7.431, "beta": 111.73}, "sites": [["Rb", "2a", 0, 0, 0], ["Rb", "4i", 0.3203, 0, 0.1536], ["Rb", "8j", 0.0841, 0.2291, 0.8272], ["Rb", "8j", 0.1927, 0.3688, 0.4398], ["O", "2d", 0, 0.5, 0.5], ["O", "8j", 0.1843, 0.1811, 0.1971], ["I", "2c", 0, 0, 0.5]], "relaxed_in": "r²SCAN+rVV10", "starting_structure": "a calculated one from the Alexandria database"}, "ground_state": {"method": "r²SCAN+rVV10", "program": "our DFT code", "energy_above_hull_meV_per_atom": 80, "magnetic_order": "none"}, "notes_on_the_results": {"notes": ["The remaining notes are on the crystal's structure and ground state.", "The crystal's relaxation moved far from the starting structure.", "At its size, the gap in r²SCAN+rVV10 is typically 20 to 40% too narrow, by our tests, and can be under half the real one."]}, "run_times": {"this_property": ["Our DFT code, r²SCAN+rVV10 single point with Bader charges (17 atoms, 80 k-points): 20 s on 16 vCPUs (Intel Xeon)."]}}